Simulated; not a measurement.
{"formula": "P4S6", "space_group": "P2_1/m", "property": "electric field gradients and quadrupole couplings", "method": {"name": "r²SCAN+rVV10", "program": "dft", "known_error": "In our tests on 74 crystals, 83 quadrupole couplings of various elements lay typically 10% from the measured ones, and within 25% four times in five, though small ones can be far off."}, "notes": ["The gradients are for atoms at rest. Vzz is the tensor's principal value of largest size. A coupling is the size of eQVzz/h, for the isotope's tabulated quadrupole moment Q (Stone, IAEA, INDC(NDS)-0833, 2021). A site's number counts its element's sites in the structure's order.", "The remaining notes are on the crystal's structure and ground state.", "In a crystal of molecules, the gap in r²SCAN+rVV10 was typically 35 to 45% narrower than by G₀W₀ in our tests."], "values": {"sites": {"P1": {"Vzz_1e21_V_per_m2": -11.9, "asymmetry": 0.03}, "P2": {"Vzz_1e21_V_per_m2": -10.0, "asymmetry": 0.05}, "P3": {"Vzz_1e21_V_per_m2": -5.59, "asymmetry": 0.42}, "S1": {"Vzz_1e21_V_per_m2": -18.5, "asymmetry": 0.61, "Vzz_axis": "at 87° to its shortest bond (to P)", "isotope": "33S", "quadrupole_coupling_size_MHz": 31.1, "highest_NQR_line_MHz": 16.5}, "S2": {"Vzz_1e21_V_per_m2": -19.3, "asymmetry": 0.8, "Vzz_axis": "along b", "isotope": "33S", "quadrupole_coupling_size_MHz": 32.4, "highest_NQR_line_MHz": 17.9}, "S3": {"Vzz_1e21_V_per_m2": -20.1, "asymmetry": 0.62, "Vzz_axis": "at 88° to its shortest bond (to P)", "isotope": "33S", "quadrupole_coupling_size_MHz": 33.7, "highest_NQR_line_MHz": 17.9}, "S4": {"Vzz_1e21_V_per_m2": 18.5, "asymmetry": 0.06, "Vzz_axis": "towards a neighbouring P", "isotope": "33S", "quadrupole_coupling_size_MHz": 31.0, "highest_NQR_line_MHz": 15.5}}}, "structure": {"cell": {"a": 6.621, "b": 10.584, "c": 6.728, "beta": 90.53}, "sites": [["P", "2e", 0.1826, 0.25, 0.391], ["P", "2e", 0.7089, 0.25, 0.5216], ["P", "4f", 0.2516, 0.6112, 0.7321], ["S", "2e", 0.6465, 0.25, 0.0602], ["S", "2e", 0.9908, 0.25, 0.6498], ["S", "4f", 0.0653, 0.0893, 0.2408], ["S", "4f", 0.3958, 0.0469, 0.7488]], "relaxed_in": "r²SCAN+rVV10", "starting_structure": "a calculated one from the Materials Project"}, "ground_state": {"method": "r²SCAN+rVV10", "program": "dft", "energy_above_hull_meV_per_atom": 15, "magnetic_order": "none"}, "notes_on_the_results": {"notes": ["By Löwdin's projections, S1's p orbital along the axis of Vzz holds 1.79 electrons, and the two across it 1.27 each on average; S2's p orbital along the axis of Vzz holds 1.77 electrons, and the two across it 1.25 each on average; S3's p orbital along the axis of Vzz holds 1.81 electrons, and the two across it 1.27 each on average. These counts move charge from anions to cations, so they compare only between sites with like neighbours, and to about 0.03 electron. In our tests such counts followed large changes of a gradient, but not always those of about 10%.", "The remaining notes are on the crystal's structure and ground state.", "Another structure of this formula, one from the Materials Project in space group P2_1/c, made of separate P₄S₆ molecules whose atoms are bonded differently, lies 5 meV per atom below the crystal."]}, "run_times": {"this_property": ["r²SCAN+rVV10 single point with electric field gradients (20 atoms, 90 k-points): 8 s on 16 vCPUs (AMD EPYC).", "r²SCAN+rVV10 single point (20 atoms, 90 k-points): 16 s on 16 vCPUs (AMD EPYC).", "Together these used 6.4 vCPU-minutes."]}}